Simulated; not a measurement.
{"formula": "CaScMg4", "space_group": "C2/m", "property": "Bader charges", "method": {"name": "r²SCAN, with Bader's analysis of the density", "program": "our DFT code", "known_error": "In our tests on over 100 crystals, our DFT code's and VASP's mean charges of an element differed by 0.01 e in the median, and by about 0.3 e at most, in perchlorates, where our DFT code's match a calculation with all the electrons."}, "notes": ["Sites are numbered by element in the order of the structure's list, and are given only where an element's atoms differ by 0.05 e or more.", "A Bader charge is not an oxidation state: in a salt it's usually smaller, and in an alloy it also counts how the atoms share the space.", "Our own script averages the atoms' charges, and gives any maximum of the density on a bond between two like atoms of a non-metal or metalloid to those atoms.", "Electrons between the atoms, as in an electride, count as an atom's unless the density has a maximum there."], "values": {"mean_charges_e": {"Ca": 1.17, "Sc": 0.85, "Mg": -0.51}, "charges_of_unlike_sites_e": {"Mg1": -0.4, "Mg2": -0.62}, "mean_basin_volumes_Å3": {"Ca": 17.3, "Sc": 20.2, "Mg": 28.8}}, "structure": {"cell": {"a": 13.019, "b": 3.427, "c": 7.112, "beta": 106}, "sites": [["Ca", "2a", 0, 0, 0], ["Sc", "2c", 0, 0, 0.5], ["Mg", "4i", 0.3179, 0, 0.1797], ["Mg", "4i", 0.3297, 0, 0.6422]], "relaxed_in": "r²SCAN", "starting_structure": "a calculated one from the Alexandria database"}, "ground_state": {"method": "r²SCAN", "program": "our DFT code", "energy_above_hull_meV_per_atom": 67, "magnetic_order": "none"}, "run_times": {"this_property": ["Our DFT code, r²SCAN single point with Bader charges (6 atoms, 600 k-points): 31 s on 4 vCPUs (Intel Xeon)."]}}